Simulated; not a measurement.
{"formula": "La3Rh4Pb13", "space_group": "Pm-3n", "property": "electric field gradients and quadrupole couplings", "method": {"name": "r²SCAN", "program": "dft", "known_error": "In our tests on 74 crystals, 83 quadrupole couplings of various elements lay typically 10% from the measured ones, and within 25% four times in five, though small ones can be far off."}, "notes": ["The gradients are for atoms at rest. Vzz is the tensor's principal value of largest size. A coupling is the size of eQVzz/h, for the isotope's tabulated quadrupole moment Q (Stone, IAEA, INDC(NDS)-0833, 2021). A site's number counts its element's sites in the structure's order.", "Spin–orbit coupling is left out, which can move the gradients at and beside Pb. In our tests it moved some heavy elements' by next to nothing, and Bi's in Bi₂Se₃ by over half."], "values": {"sites": {"La": {"Vzz_1e21_V_per_m2": 7.13, "asymmetry": 0.0, "Vzz_axis": "along ⟨100⟩", "isotope": "139La", "quadrupole_coupling_size_MHz": 35.5, "highest_NQR_line_MHz": 7.62}, "Rh": {"Vzz_1e21_V_per_m2": 2.82, "asymmetry": 0.0}, "Pb1": {"Vzz_1e21_V_per_m2": 0.0}, "Pb2": {"Vzz_1e21_V_per_m2": 44.2, "asymmetry": 0.63}}}, "structure": {"cell": {"a": 10.115}, "sites": [["La", "6c", 0.25, 0, 0.5], ["Rh", "8e", 0.25, 0.25, 0.25], ["Pb", "2a", 0, 0, 0], ["Pb", "24k", 0, 0.1552, 0.3064]], "relaxed_in": "r²SCAN", "starting_structure": "a calculated one from the Materials Project"}, "ground_state": {"method": "r²SCAN", "program": "dft", "energy_above_hull_meV_per_atom": 0, "magnetic_order": "none"}, "notes_on_the_results": {"notes": ["Among the atoms of La, Vzz lies along 3 different directions.", "At Rh and Pb2, a coarser mesh of k-points may change the gradient by up to a quarter, or by 0.04 × 10²¹ V/m² where it is small.", "We haven't compared a gradient at Pb2 with measurement, so the known error doesn't cover it."]}, "run_times": {"this_property": ["r²SCAN single point with electric field gradients, 2 runs (40 atoms): 19 s (54 k-points) and 40 s (5×5×5 k-mesh) on 16 vCPUs."]}}